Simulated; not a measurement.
{"formula": "Ca2Au2InGa3", "space_group": "Cm", "property": "orbital make-up of the electronic states", "method": {"name": "r²SCAN, with Löwdin's projections of the states", "program": "our DFT code", "known_error": "In our tests on 61 crystals, our DFT code and VASP agreed within 0.05 eV on a centre and 1 point on a share nine times in ten, but another choice of orbitals often changes a share by 10 to 60% of itself, and typically moves a centre by 0.1 eV, or by 0.3 for an early metal's d and 0.7 for a metal's p."}, "notes": ["Our DFT code projects the states on free atoms' orbitals, made orthogonal by Löwdin's method, and our own script averages over energy, so counts and shares are approximate.", "A shell's centre is the mean energy of the middle 80% of its filled states, over all its element's atoms, and its marks are the means around their 10% and 90% points. Its count includes its share of the bonds, so a formally empty shell has one too.", "Energies are from the Fermi level, and states are counted down to −12 eV, or −17 for In 5s, In 5p, Ga 4s and Ga 4p. A shell may have gaps between its marks, so its centre is a mean and needn't be a level. Weight in a distant band can pull a mark far out, and the centre too.", "Densities of states are of both spins, and are converged to about 5%, except beside narrow peaks and in dips. Those at the Fermi level are averaged over about 0.1 eV, so beside a steep edge they take in its tail.", "The rest of the states lies in shells that aren't named, such as most elements' outer s, or in no orbital, as between the atoms. Most metals' empty p shells aren't projected on, so their neighbours' counts and shares take in part of that weight.", "The empty d shell of Ca is projected on for the shares, and not for the counts.", "The d shell of Ca is wide enough to take in part of the neighbours' states, so its weight at the Fermi level can be too high.", "These states are calculated without spin–orbit coupling, which would split Au 5d and In 5p."], "structure": {"cell": {"a": 10.442, "b": 4.509, "c": 6.995, "beta": 91.2}, "sites": [["Ca", "2a", 0, 0, 0], ["Ca", "2a", 0.1717, 0, 0.5258], ["Au", "2a", 0.2869, 0, 0.006], ["Au", "2a", 0.8776, 0, 0.5388], ["In", "2a", 0.4611, 0, 0.32], ["Ga", "2a", 0.4586, 0, 0.7173], ["Ga", "2a", 0.7075, 0, 0.8293], ["Ga", "2a", 0.7255, 0, 0.2138]], "relaxed_in": "r²SCAN", "starting_structure": "a calculated one from the Open Quantum Materials Database"}, "values": {"filled_shells": {"Au 5d": {"electrons_per_atom": 9.6, "centre_eV": -5.17, "lower_mark_eV": -6.1, "upper_mark_eV": -4.0}, "In 5s": {"electrons_per_atom": 1.3, "centre_eV": -5.78, "lower_mark_eV": -8.8, "upper_mark_eV": -1.7}, "In 5p": {"electrons_per_atom": 2.4, "centre_eV": -2.97, "lower_mark_eV": -7.4, "upper_mark_eV": -0.5}, "Ga 4s": {"electrons_per_atom": 1.3, "centre_eV": -6.4, "lower_mark_eV": -9.1, "upper_mark_eV": -1.9}, "Ga 4p": {"electrons_per_atom": 2.6, "centre_eV": -2.96, "lower_mark_eV": -7.0, "upper_mark_eV": -0.5}}, "states_at_the_fermi_level_per_eV_per_atom": 0.27, "mean_states_per_eV_per_atom_in_ranges_from_the_fermi_level": {"−1.5 to 0 eV": 0.44, "−0.3 to 0 eV": 0.32, "0 to 0.3 eV": 0.24, "0 to 1.5 eV": 0.29}, "shares_at_the_fermi_level_percent": {"Ga 4p": 39, "Ca 3d": 25, "In 5p": 12, "Ga 4s": 6, "Au 5d": 6, "In 5s": 2, "the rest": 10}, "states_at_the_fermi_level_per_eV_per_atom_of_its_element": {"Ca 3d": 0.27, "Au 5d": 0.062, "In 5s": 0.042, "In 5p": 0.27, "Ga 4s": 0.043, "Ga 4p": 0.28}}, "ground_state": {"method": "r²SCAN", "program": "our DFT code", "energy_above_hull_meV_per_atom": 16, "magnetic_order": "none"}, "repeats": [{"of": "the analysis of the shells", "report": ["Our own script projected VASP's r²SCAN states of our DFT code's structure on free atoms' orbitals, made orthogonal by Löwdin's method, so counts and shares are approximate.", "Filled states per atom, of the shells that this analysis covers, with their centre, and in brackets their mean energies around the 10% and the 90% mark: Au 5d, 9.6 electrons at −5.20 eV (−6.14 to −4.04); In 5s, 1.2 electrons at −5.74 eV (−8.77 to −1.70); In 5p, 2.4 electrons at −2.96 eV (−7.35 to −0.50); Ga 4s, 1.3 electrons at −6.38 eV (−9.10 to −1.85); Ga 4p, 2.6 electrons at −2.97 eV (−7.06 to −0.53).", "Energies are from the Fermi level, and states are counted down to −12 eV, or −17 for In 5s, In 5p, Ga 4s and Ga 4p. A shell may have gaps between its marks, and a little weight in a distant band can pull either one far out."]}, {"of": "the analysis of the Fermi level", "report": ["Our own script projected VASP's r²SCAN states of our DFT code's structure on free atoms' orbitals, made orthogonal by Löwdin's method, so counts and shares are approximate.", "States at the Fermi level, per eV and per atom of each element: Ca 3d 0.275, Au 5d 0.061, In 5s 0.043, In 5p 0.271, Ga 4s 0.043 and Ga 4p 0.280. So the states there are 25% Ca 3d, 6% Au 5d, 2% In 5s, 13% In 5p, 6% Ga 4s, 39% Ga 4p and 9% in other orbitals. The d shell of Ca is wide enough to take in part of its neighbours' states, so its share can be too high.", "All the states, of both spins, per eV and atom: 0.270 at the Fermi level. Below it they average 0.324 over 0.3 eV and 0.437 over 1.5 eV, and above it 0.236 and 0.295.", "Within 1.5 eV of the Fermi level, and averaged over about 0.1 eV, that density is highest (0.52) at −1.20 eV, and stays above half of that from −1.78 to +0.03 eV, which reaches beyond those 1.5 eV. It is lowest (0.23) at +0.40 eV."]}], "notes_on_the_results": {"notes": ["Within 1.5 eV of the Fermi level the density of states, per eV and atom and averaged over about 0.1 eV, is highest (0.52) at −1.20 eV. It stays above half of that from −1.78 to +0.03 eV, which reaches beyond those 1.5 eV. Within 1.5 eV of the Fermi level it is lowest (0.23) at +0.40 eV."]}, "run_times": {"this_property": ["Our DFT code, r²SCAN single point with density of states, 2 runs (8 atoms, 405 k-points, 2,560-point k-mesh for the density of states): 76 to 77 s each on 16 vCPUs (AMD EPYC).", "Of these, the runs added for the analysis of the shells (methods run: r²SCAN) used 20 vCPU-minutes.", "Of these, the runs added for the analysis of the Fermi level (methods run: r²SCAN) used 21 vCPU-minutes.", "A calculation may also rest on runs that weren't added for it."]}}